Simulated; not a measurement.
{"formula": "Na3Pa2PuTe6", "space_group": "C2/m", "property": "altermagnetism and spin splitting", "method": {"name": "r²SCAN+rVV10", "program": "dft", "known_error": "Its classing of a given order agreed with a second analysis for all 137 antiferromagnets in our tests, so it is as sure as the calculated order and structure."}, "notes": ["These values belong to the calculated collinear order, which may well not be the real one, and another order would have others.", "The values leave out spin–orbit coupling.", "The remaining notes are on the crystal's structure and ground state.", "Few compounds of Pa have been made, so a missing competing phase is likelier than usual.", "A partly filled 5f shell has several states in r²SCAN, and a calculation can end in one that is up to 0.1 eV per atom above the lowest, with another gap and another ranking of the magnetic orders.", "The moments on protactinium and plutonium are the spins alone, without the orbital moment, which opposes the spin and is usually as large or larger. The real moments on protactinium and plutonium, and their order, may be quite different, or they may vanish. With five 5f electrons plutonium's real moment is about 1 μB at most, and with six it is zero, so a larger spin here doesn't mean a larger real moment.", "The ground state's band edges weren't searched for again with spin–orbit coupling, so its gap with that may be too wide. The ground state's two gaps alone don't show whether spin–orbit coupling has inverted the bands.", "r²SCAN+rVV10 can choose the wrong magnetic order, or give one to a crystal that really has none."], "caution": "The crystal's structure or ground state is in some doubt; see the notes after the results.", "values": {"is_altermagnet": false, "largest_spin_moment_within_a_sphere_μB": 5.28}, "structure": {"cell": {"a": 7.605, "b": 13.172, "c": 8.007, "beta": 108.46}, "sites": [["Na", "2a", 0, 0, 0], ["Na", "4g", 0, 0.3353, 0], ["Pa", "4h", 0, 0.1668, 0.5], ["Pu", "2d", 0, 0.5, 0.5], ["Te", "4i", 0.2426, 0, 0.7434], ["Te", "8j", 0.2504, 0.3307, 0.7433]], "relaxed_in": "r²SCAN+rVV10", "starting_structure": "a calculated one from the Alexandria database"}, "ground_state": {"method": "r²SCAN+rVV10", "program": "dft", "energy_above_hull_meV_per_atom": 13, "magnetic_order": "antiferromagnetic", "kind_of_order_is_decided_in_this_method": false}, "notes_on_the_results": {"notes": ["In the calculated order, spins are parallel out to 7.61 Å, and opposed in all of the Pa–Pa pairs at 8.01 Å and in all of the Pa–Pu pairs at 8.01 Å. The real crystal's pattern can be another.", "It isn't an altermagnet, since a translation takes one spin's atoms to the other's, which makes the two spins' bands the same at every k-point. None of the orders that were searched is one.", "The remaining notes are on the crystal's structure and ground state.", "The magnetic order is undecided, since the lowest states are too close to rank with confidence.", "In r²SCAN+rVV10, a gap as narrow as this crystal's is often half the real one, or less."]}}